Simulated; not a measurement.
{"formula": "RbBiSeS", "space_group": "R3m", "property": "refractive index and optical absorption", "method": {"name": "r²SCAN with spin–orbit coupling, by independent particles, with the shift that would give HSE06's gap without the coupling, and without excitons, local fields or phonons", "program": "dft", "known_error": "In our tests it missed 15 measured gaps of compounds of Tl, Pb or Bi by 0.4 eV on average, mostly too low, and eight refractive indices were 4% too high."}, "notes": ["Each transition is smeared by 0.1 eV, which limits how well an onset is placed.", "The remaining notes are on the crystal's structure and ground state.", "Without spin–orbit coupling, the gap in r²SCAN+rVV10 of a compound of Pb, Bi or Po can be far wider than the real one, as it is in PbTe and Bi₂Te₃.", "With spin–orbit coupling a gap in r²SCAN+rVV10 is usually too narrow, so it needn't be nearer the real one than the gap without."], "caution": "Some of these results are doubtful; see the notes after them.", "values": {"refractive_index_at_long_wavelengths": 2.97, "electronic_permittivity": 8.83, "refractive_index_at_589_nm": 3.85, "refractive_index_at_589_nm_by_polarisation": {"across c": 4.14, "along c": 3.22}, "birefringence_at_long_wavelengths": 0.317, "birefringence_at_589_nm": 0.924, "abbe_number": null, "onset_of_direct_absorption_at_1_per_μm_eV": 1.74, "onset_above_band_gap_eV": 0.4, "onset_of_direct_absorption_at_10_per_μm_eV": 2.03, "direct_absorption_at_589_nm_per_μm": 15, "efficiency_of_an_ideal_solar_cell_0.5_μm_thick_by_direct_absorption_percent": 20.1}, "structure": {"cell": {"a": 4.181, "c": 23.81}, "sites": [["Rb", "3a", 0, 0, 0], ["Bi", "3a", 0, 0, 0.1622], ["Se", "3a", 0, 0, 0.5661], ["S", "3a", 0, 0, 0.7637]], "relaxed_in": "r²SCAN+rVV10", "starting_structure": "a calculated one from the Alexandria database"}, "ground_state": {"method": "r²SCAN+rVV10", "program": "dft", "energy_above_hull_meV_per_atom": 22, "magnetic_order": "none"}, "notes_on_the_results": {"notes": ["Every transition is moved up by 0.31 eV, which without the coupling would make the least direct gap 2.24 eV, as in HSE06. The coupling narrows r²SCAN's least direct gap by 0.53 eV, to 1.39 eV, which the shift makes 1.71 eV. It narrows r²SCAN's band gap by 0.52 eV, and the same change turns the 1.86 eV in HSE06 into 1.34 eV.", "The absorption at 589 nm is rough: near that height above the edge, a sum on this k-mesh without the coupling is up to 70% off the converged absorption. The absorption that is given below without the coupling is the converged one.", "The polarisations' onsets lie close together: their spread, from where one reaches 1 per μm to where all do, is 0.04 eV.", "Up to 9 eV, the mean ε₂, smoothed by 0.1 eV, has peaks of 14 at 3.4 eV, 11 at 4.7 eV and 2.3 at 6.7 eV.", "Light of 589 nm lies above the direct gap, so the index there is the real part of a complex one, which we haven't tested and which can change fast with the wavelength. The mean index doesn't rise from 656 nm to 486, where it is 3.73 and 3.56, so it has no Abbe number.", "Sunlight (AM1.5G) offers 35.0 mA/cm² above the band gap of 1.34 eV, of which a film 500 nm thick on a mirror, with no reflection at its front, absorbs 21.2 by direct transitions. With only the radiative loss of a perfect absorber with that gap, a film's efficiency would be 20.1%. With so indirect a gap a real film also absorbs with a phonon's help, as silicon does, and could be far more efficient.", "Without the coupling, by the same functional and shift, absorption would reach 1 per μm at 2.43 eV, which is 0.57 eV above its band gap of 1.86 eV; the spread between polarisations would be 0.18 eV; the index at 589 nm would be 3.23; a film's efficiency would be 11.3%."]}, "run_times": {"this_property": ["r²SCAN single point, 2 runs (4 atoms): 6 s (100 k-points) and 11 s (392 k-points) on 4 vCPUs (Intel Xeon).", "r²SCAN single point with band energies, 3 runs (4 atoms, 100 k-points): from 7 s (bands at 15 k-points) to 9 s (bands at 41 k-points) on 4 vCPUs (Intel Xeon), summing to 25 s.", "HSE06 single point with band energies (4 atoms, 100 k-points, bands at 4 k-points): 22 s on 16 vCPUs (Intel Xeon).", "r²SCAN+SOC single point with band energies (4 atoms, 100 k-points, with a search for the band edges over many further k-points): 9 s on 16 vCPUs (Intel Xeon).", "r²SCAN+SOC single point with independent-particle optics (4 atoms, 196 k-points, 24,500-point k-mesh for the optics, 90 bands): 6.2 min on 16 vCPUs (Intel Xeon).", "r²SCAN single point with independent-particle optics (4 atoms, 196 k-points, 24,500-point k-mesh for the optics, 45 bands): 90 s on 16 vCPUs (Intel Xeon).", "r²SCAN single point with independent-particle optics (4 atoms, 196 k-points, 45 bands, k·p interpolation between the k-points): 22 s on 4 vCPUs (Intel Xeon).", "Together these used 2.3 vCPU-hours."]}}